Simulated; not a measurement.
{"formula": "Sr3CaCoO6", "space_group": "R-3c", "property": "electric field gradients and quadrupole couplings", "method": {"name": "r²SCAN+U (U = 2.3 eV on Co)", "program": "dft", "known_error": "In our tests on 74 crystals, none a known magnet or with a U, 83 quadrupole couplings lay typically 10% from the measured ones, but small ones can be far off, and in four salts with nearly degenerate d orbitals Fe's Mössbauer splittings were mostly 1.6 to 3 times too large."}, "notes": ["The gradients are for atoms at rest. Vzz is the tensor's principal value of largest size. A coupling is the size of eQVzz/h, for the isotope's tabulated quadrupole moment Q (Stone, IAEA, INDC(NDS)-0833, 2021).", "The gradients are those of the magnetic state, whose order, uneven filling of the orbitals or slight distortion can give a site a gradient or an asymmetry that the structure's symmetry forbids. Where it makes a site's atoms differ, the largest is given. An NQR line leaves out the hyperfine field of that order, which would split it.", "The remaining notes are on the crystal's structure and ground state.", "In our tests on oxides, the gap in r²SCAN with a U missed measured ones by 0.5 eV on average, and was about as often too wide as too narrow.", "r²SCAN+U can choose the wrong magnetic order, or give one to a crystal that really has none."], "caution": "The crystal's structure or ground state is in some doubt; see the notes after the results.", "structure": {"cell": {"a": 9.596, "c": 11.311}, "sites": [["Sr", "18e", 0.3661, 0, 0.25], ["Ca", "6a", 0, 0, 0.25], ["Co", "6b", 0, 0, 0], ["O", "36f", 0.0219, 0.1734, 0.3991]], "relaxed_in": "r²SCAN+U (U = 2.3 eV on Co)", "starting_structure": "a guess, made by putting other elements into another crystal's structure, and relaxing or resizing it with learned potentials"}, "values": {"sites": {"Sr": {"Vzz_1e21_V_per_m2": -8.41, "asymmetry": 0.42, "isotope": "87Sr", "quadrupole_coupling_size_MHz": 62.0, "highest_NQR_line_MHz": 10.2}, "Ca": {"Vzz_1e21_V_per_m2": -7.35, "asymmetry": 0.03, "isotope": "43Ca", "quadrupole_coupling_size_MHz": 7.25, "highest_NQR_line_MHz": 1.55}, "Co": {"Vzz_1e21_V_per_m2": 13.8, "asymmetry": 0.52, "Vzz_axis": "at 52° to its shortest bond (to O)", "isotope": "59Co", "quadrupole_coupling_size_MHz": 140, "highest_NQR_line_MHz": 29.1}, "O": {"Vzz_1e21_V_per_m2": 10.4, "asymmetry": 0.11, "isotope": "17O", "quadrupole_coupling_size_MHz": 6.43, "highest_NQR_line_MHz": 1.92}}}, "ground_state": {"method": "r²SCAN+U", "program": "dft", "energy_above_hull_meV_per_atom": 0, "magnetic_order": "ferromagnetic", "kind_of_order_is_decided_in_this_method": false}, "notes_on_the_results": {"notes": ["By Löwdin's projections, Co's d orbitals hold 7.10 electrons, and dxy + dx²−y² − (dxz + dyz)/2 − dz² is +0.46, with z along the axis of Vzz. These counts move charge from anions to cations, so they compare only between sites with like neighbours, and to about 0.03 electron. A positive imbalance makes Vzz more positive, but uneven p orbitals, which aren't counted, often outweigh it.", "The remaining notes are on the crystal's structure and ground state.", "The magnetic order is undecided, since the lowest states are too close to rank with confidence.", "The gap depends on the order: in r²SCAN+U and on the same k-points, another state, with opposed spins and no net moment, has a gap that is 0.11 eV wider.", "The electrons with a U may settle in several states, and this is the lowest that a search found in this cell."]}, "run_times": {"this_property": ["r²SCAN+U single point with electric field gradients (22 atoms, 128 k-points, spin-polarised): 61 s on 16 vCPUs (AMD EPYC).", "r²SCAN+U single point (22 atoms, 128 k-points, spin-polarised): 66 s on 16 vCPUs (AMD EPYC).", "Together these used 34 vCPU-minutes."]}}